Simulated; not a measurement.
{"formula": "SrCa5Se6", "space_group": "C2/m", "property": "large polarons", "method": {"name": "r²SCAN+rVV10, by Fröhlich's model and Feynman's solution of it, from the band masses, the Born charges and the vibrations at Γ, with the response to a field in r²SCAN", "program": "dft", "known_error": "In our tests on six simple semiconductors and halides, the electrons' coupling lay within 20% of the value that follows from measurements in five (listed by Devreese, arXiv:cond-mat/0004497) and was half of it in CuCl (whose measured phonon we took from memory), and holes, edges of d or f bands and compounds of Pb, Bi or Po weren't tested."}, "notes": ["Spin–orbit coupling is left out. Where an edge is made of the levels of Se, other than s levels, it can change that carrier's mass severalfold, and the other values change with the mass.", "Masses are in electron masses, at the polar phonons' energy from each band edge, and α is the Fröhlich coupling. The model leaves out short-range forces, which can trap a carrier whatever its α.", "Here k is in the reciprocal vectors of the cell that is given.", "The remaining notes are on the crystal's structure and ground state.", "The gap in r²SCAN+rVV10 is typically 20 to 30% too narrow, by our tests."], "caution": "Some of these results are doubtful; see the notes after them.", "values": {"electron_frohlich_coupling": null, "electron_polaron_binding_meV": null, "electron_polaron_mass_m_e": null, "hole_frohlich_coupling": 1.73, "hole_polaron_binding_meV": 56, "hole_polaron_mass_m_e": 1.0, "mean_longitudinal_polar_phonon_meV": 32}, "structure": {"cell": {"a": 7.308, "b": 12.658, "c": 7.307, "beta": 109.48}, "sites": [["Sr", "2a", 0, 0, 0], ["Ca", "2d", 0, 0.5, 0.5], ["Ca", "4g", 0, 0.333, 0], ["Ca", "4h", 0, 0.1658, 0.5], ["Se", "4i", 0.256, 0, 0.7452], ["Se", "8j", 0.2447, 0.3295, 0.7458]], "relaxed_in": "r²SCAN+rVV10", "starting_structure": "a calculated one from the Alexandria database"}, "ground_state": {"method": "r²SCAN+rVV10", "program": "dft", "energy_above_hull_meV_per_atom": 8, "magnetic_order": "none"}, "notes_on_the_results": {"notes": ["ε∞ is 5.05 and ε₀ is 10.8, and 1/ε∞ − 1/ε₀, as a mean over directions, is 0.106. The longitudinal polar modes that screen most lie at about 32 meV.", "Electrons, at the zone-boundary point k = (0, 1, 0): the conductivity mass is 0.39, and α uses ⟨√m⟩² = 0.43. Summed over the polar modes, α is 1.45, and with a mean phonon of 32 meV the length √(ħ/2mω) is 16.7 Å. The polaron is bound by 46.7 meV, and its mass is 0.53. With the band's anisotropy, the coupling is taken to add to the polaron's mass as α = 1.65 would in a round band. By direction and band, the masses run from about 0.29 to 1.3 or more, so one mass stands for them only roughly. None of these numbers for the electrons counts as a value, since in r²SCAN+rVV10 another valley at a point near k = (0.5, 0.5, −0.5), or a flat stretch of the band, lies within 0.05 eV of their edge, and the model leaves that out.", "Holes, at Γ: the conductivity mass is 0.73, and α uses ⟨√m⟩² = 0.61, over 3 bands. Summed over the polar modes, α is 1.73, and with a mean phonon of 32 meV the length √(ħ/2mω) is 14.0 Å. The polaron is bound by 55.8 meV, and its mass is 1.0. The bands' mixing, which is left out, would make the polaron heavier. By direction and band, the masses run from about 0.20 to 1.0 or more, so one mass stands for them only roughly."]}, "run_times": {"this_property": ["r²SCAN+rVV10 finite-difference Γ-point phonons with their ground state (12 atoms, 36 k-points): 65 s on 16 vCPUs (AMD EPYC).", "r²SCAN DFPT permittivity and Born charges with their ground state (12 atoms, 36 k-points, further k-points of its own for the field's response): 31 s on 16 vCPUs (AMD EPYC).", "r²SCAN+rVV10 single point with band energies, 2 runs (12 atoms, 36 k-points, bands at 105 k-points): 14 to 61 s each on 16 vCPUs.", "r²SCAN+rVV10 single point with band energies, 2 runs (12 atoms, 36 k-points, bands at 22 k-points): 22 to 38 s each on 4 vCPUs (Intel Xeon).", "Together these used 50 vCPU-minutes."]}}